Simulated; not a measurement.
{"formula": "MgGeTeO6", "space_group": "P-31c", "property": "vacancy", "of": {"defect": "Te vacancy", "charge": 0}, "method": {"name": "r²SCAN supercell, relaxed in a fixed cell", "program": "dft", "known_error": "In 25 pure metals the vacancy's energy was 0.3 eV from the measured one on average and up to 1.1 eV off, and five vacancies other than O's in compounds with a gap were 0.2 to 1.1 eV too low; no alloy or metallic compound was checked, and of magnetic compounds only two oxides, whose O vacancies were 0.3 and 0.9 eV too high."}, "notes": ["It is in a supercell of 126 atoms that repeats every 10.4 Å.", "In the compound the chemical potential of Te is at most its element's, and wherever it is lower, the vacancy costs less by as much.", "Only the neutral defect was calculated, though in a crystal with a gap a charged one may cost less.", "The values leave out spin–orbit coupling.", "The remaining notes are on the crystal's structure and ground state.", "The gap in r²SCAN is typically 20 to 30% too narrow, by our tests."], "caution": "Some of these results are doubtful; see the notes after them.", "structure": {"cell": {"a": 4.969, "c": 9.096}, "sites": [["Mg", "2b", 0, 0, 0], ["Ge", "2c", "1/3", "2/3", 0.25], ["Te", "2d", "2/3", "1/3", 0.25], ["O", "12i", 0.0045, 0.359, 0.1354]], "relaxed_in": "r²SCAN", "starting_structure": "a calculated one from the Alexandria database"}, "values": {"formation_energy_with_its_atom_put_in_its_element_eV": 11.08, "element_as": "trigonal Te (space group P3_121)", "change_of_net_moment_muB": 0.0}, "ground_state": {"method": "r²SCAN", "program": "dft", "energy_above_hull_meV_per_atom": 0, "magnetic_order": "none"}, "notes_on_the_results": {"notes": ["Those differ slightly, which adds to the error of any difference between the runs, and can by itself fail a check.", "With no atom moved, it would take 17.12 eV in a run without spin, and perhaps far less with spin.", "Relaxing moves the nearest atoms: 6 O by between 1.00 Å inwards and 0.14 Å outwards. That counts only the distance from the site, and the whole move is up to 1.58 Å. The distances that shorten by 0.4 Å or more, to under 3.6 Å, are 1 O–O from 2.80 to 1.39 Å, 1 O–O from 2.76 to 1.49 Å, 1 O–O from 2.53 to 1.52 Å, 1 Mg–O from 3.43 to 2.92 Å, 1 Ge–O from 4.43 to 2.76 Å, 2 Ge–O from 3.55 to 2.77 Å and 8 more, which may include new bonds.", "The crystal's gap in r²SCAN is 3.54 eV, and the vacancy leaves 2.0 electrons in it, about 0.7 eV above the valence band, and 2.0 electrons in it, about 1.2 eV above the valence band, and 4.0 electrons in it, about 1.6 eV above the valence band. Further filled levels lie up to about 0.3 eV above the valence band.", "A learned potential (PET-OMat) gave DFT its first guess. It also pushed the atoms around this vacancy to look for other minima, and the lowest that it reached in that way led DFT to a higher form. Seven further starting structures for DFT had a new bond or two between the vacancy's anions, or one anion moved into the empty site. One of the first kind gave the lowest form. Also relaxed: the same site from a starting structure with bonded anions, 0.02 eV higher (its largest move is O's 1.58 Å, its shortest new contact is O–O at 1.38 Å and its highest filled level lies about 0.9 eV above the valence band); the same site from a pushed guess, 0.08 eV higher (its largest move is O's 0.90 Å, its shortest new contact is O–O at 1.32 Å and its highest filled level lies about 1.1 eV above the valence band); the same site from the undistorted crystal, 0.16 eV higher (its largest move is O's 0.69 Å, its shortest new contact is O–O at 1.50 Å and its highest filled level lies about 1.1 eV above the valence band); the same site from a starting structure with an anion in the empty site, 0.22 eV higher; the same site from a starting structure with bonded anions, 0.28 eV higher; the same site from a starting structure with bonded anions, 0.46 eV higher; the same site from a starting structure with bonded anions, 0.86 eV higher; the same site from a starting structure with bonded anions, 1.68 eV higher."]}, "run_times": {"this_property": ["The learned potential PET-OMat, relaxations of a supercell with a vacancy (125 atoms, 1 defect position): 2.4 min on 16 vCPUs (AMD EPYC).", "r²SCAN relaxation in a fixed cell, 15 runs (8 k-points): from 61 s (126 atoms, 5 steps) to 6.5 min (125 atoms, 21 steps) on 16 vCPUs, summing to 56 min.", "r²SCAN single point, 27 runs (125 atoms): from 53 s (12 k-points) to 2.9 min (8 k-points, spin-polarised) on 16 vCPUs, summing to 46 min.", "r²SCAN single point, 2 runs (18 atoms): 14 s (56 k-points) and 42 s (84 k-points) on 4 vCPUs.", "r²SCAN single point (125 atoms, 8 k-points, spin-polarised): 8.8 min on 16 vCPUs (AMD EPYC).", "Together these used 30 vCPU-hours.", "Its runs, timed or not, include those on the perfect crystal, but not any shared ones behind its element's energy."]}}